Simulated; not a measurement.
{"property": "energy of a planar fault", "host": "NiAl", "host_structure": "B2", "fault": "antiphase boundary on (1 1 0), with a shift of 1/2[1 -1 1]", "condition": "−3% of normal strain", "series": ["The antiphase boundary on (1 1 0), with a shift of 1/2[1 -1 1] in B2 NiAl, by normal strain"], "definition": "The energy is the excess over the perfect crystal, for each unit of the fault's area. As it relaxed, its two sides moved 0.8 Å sideways from the ideal structure's. The strain lies along the normal, with the plane's lattice held, and the crystal free to shear. Every functional's energy is at r²SCAN's constant normal stress, and counts the work done against that, which is most of the strain's effect, so their agreement on it says little.", "method": "r²SCAN, with plane waves and PAW, in a periodic cell of 24 atoms with no vacuum, and one fault in its 24 Å. Its structure was searched for in the unstrained neutral crystal. The learned potential PET-MAD relaxed 4 shaken starts, and 4 in cells doubled in the plane. r²SCAN relaxed the ideal structure, the potential's lowest and a shake of the best, with the atoms and the cell's third vector free. No atom was added or removed. The best was then shaken and relaxed again with the normal strain, so a quite different form that this favours would be missed. The plane waves faded out smoothly about a cutoff of 480 eV, with Gaussian smearing of 0.2 eV, and energies are taken to zero width. It was relaxed on 14×10×2 (generalised) k-points, and its energy is on 28×20×4 (generalised). The DFT code's search for lower electronic states ran on each final structure, and included magnetic ones. PBEsol, RPBE and LDA repeated it as single points on r²SCAN's structures, at 360, 360 and 360 eV. The structures were scaled by 0.999 for PBEsol, 1.018 for RPBE and 0.989 for LDA, which brings the pure host to that functional's own volume. There is no spin–orbit coupling, and no vibration or temperature. Neighbours are listed out to 3.03 Å, or to 1.22 times the nearest one's distance if that is more.", "known_errors": "This method missed its check against measurements. On 15 faults in eight ordered metals the median error was 41% (57 mJ/m²), 13 were too high, seven of them twofold or more, and only 52 of 75 pairs were in the right order. Cells half as long again moved 14 faults' energies by 1.2 mJ/m² (0.5%) on average, and at most by 9 (2.5%). A search with about three times the starts changed none of 19 boundaries drawn at random. A metal's expansion is an estimate, corrected by the finer mesh's stress and a guessed stiffness, and can differ by 0.05 Å from its relaxed structure's. The effect of strain or of carriers hasn't been checked against measurements.", "fault_energy_mJ_per_m2": {"r2SCAN": 640, "PBEsol": 609, "RPBE": 541, "LDA": 636}, "agreement": "The methods agree on the sign. They span 99, or 16% of their mean size.", "at_the_fault_r2SCAN": {"energy_for_each_cell_of_the_plane_meV": 463.6, "area_of_that_cell_ang2": 11.6, "on_the_coarser_mesh_mJ_per_m2": 634, "expansion_along_the_normal_ang": 0.08, "nearest_inequivalent_atoms": [{"element": "Al", "height_ang": -4.94, "neighbours_ang": "4 Ni at 2.431, 2 Ni at 2.475, 2 Ni at 2.486, 3 Al at 2.815, 1 Al at 2.851, 2 Al at 2.864", "bader_charge_e": 2.02}, {"element": "Ni", "height_ang": -4.92, "neighbours_ang": "4 Al at 2.434, 2 Al at 2.475, 2 Al at 2.486, 1 Ni at 2.787, 1 Ni at 2.828, 2 Ni at 2.834, 2 Ni at 2.864", "bader_charge_e": -2.0}, {"element": "Ni", "height_ang": -2.97, "neighbours_ang": "2 Al at 2.403, 2 Al at 2.431, 4 Al at 2.481, 1 Ni at 2.787, 2 Ni at 2.823, 1 Ni at 2.835, 2 Ni at 2.864", "bader_charge_e": -2.09}, {"element": "Al", "height_ang": -2.96, "neighbours_ang": "2 Ni at 2.420, 2 Ni at 2.433, 4 Ni at 2.481, 2 Al at 2.785, 1 Al at 2.815, 1 Al at 2.851, 2 Al at 2.864", "bader_charge_e": 2.04}, {"element": "Al", "height_ang": -1.05, "neighbours_ang": "2 Ni at 2.403, 1 Ni at 2.444, 2 Ni at 2.477, 2 Ni at 2.484, 2 Al at 2.676, 2 Al at 2.785, 2 Al at 2.864", "bader_charge_e": 1.93}, {"element": "Ni", "height_ang": -1.01, "neighbours_ang": "2 Al at 2.420, 1 Al at 2.444, 2 Al at 2.477, 2 Al at 2.484, 2 Ni at 2.614, 2 Ni at 2.823, 2 Ni at 2.864", "bader_charge_e": -1.89}, {"element": "Al", "height_ang": 1.08, "neighbours_ang": "2 Ni at 2.403, 1 Ni at 2.444, 2 Ni at 2.477, 2 Ni at 2.484, 2 Al at 2.676, 2 Al at 2.785, 2 Al at 2.864", "bader_charge_e": 1.93}, {"element": "Ni", "height_ang": 4.96, "neighbours_ang": "4 Al at 2.434, 2 Al at 2.475, 2 Al at 2.486, 1 Ni at 2.787, 1 Ni at 2.828, 2 Ni at 2.834, 2 Ni at 2.864", "bader_charge_e": -2.0}, {"element": "Al", "height_ang": 4.98, "neighbours_ang": "4 Ni at 2.431, 2 Ni at 2.475, 2 Ni at 2.486, 3 Al at 2.815, 1 Al at 2.851, 2 Al at 2.864", "bader_charge_e": 2.02}]}, "perfect_crystal_r2SCAN": {"space_group": "Pm-3m (221)", "unstrained_cell_to_which_the_indices_refer": {"a_ang": 2.864, "b_ang": 2.864, "c_ang": 2.864, "alpha": 90.0, "beta": 90.0, "gamma": 90.0}, "bulk_modulus_at_fixed_shape_and_sites_GPa": 176, "stress_xx_yy_zz_GPa_tension_positive": [-5.1, -1.8, -10.7], "atoms": [{"element": "Ni", "neighbours_ang": "4 Al at 2.431, 4 Al at 2.480, 4 Ni at 2.821, 2 Ni at 2.864", "bader_charge_e": -2.02}, {"element": "Al", "neighbours_ang": "4 Ni at 2.431, 4 Ni at 2.480, 4 Al at 2.821, 2 Al at 2.864", "bader_charge_e": 2.02}]}, "structure_r2SCAN": {"space_group": "C2/m (12)", "cell_ang": [[2.864, 0.0, 0.0], [0.0, 4.05, 0.0], [-1.432, -2.835, 23.655]], "atoms_ang": ["Ni -0.002 2.437 0.934", "Al 1.430 0.413 0.933", "Ni -0.002 0.410 2.898", "Al 1.430 2.437 2.897", "Ni -0.002 2.446 4.858", "Al 1.430 0.419 4.864", "Ni -0.002 0.424 6.835", "Al 1.430 2.442 6.821", "Ni -0.002 2.416 8.785", "Al 1.430 0.392 8.801", "Ni -0.002 0.388 10.752", "Al 1.430 2.417 10.714", "Ni 1.430 -0.368 12.805", "Al -0.002 1.653 12.842", "Ni 1.430 1.654 14.772", "Al -0.002 -0.372 14.755", "Ni 1.430 -0.404 16.722", "Al -0.002 1.628 16.736", "Ni 1.430 1.625 18.699", "Al -0.002 -0.399 18.692", "Ni 1.430 -0.390 20.659", "Al -0.002 1.633 20.660", "Ni 1.430 1.633 22.623", "Al -0.002 -0.393 22.624"]}, "run_times": ["r²SCAN relaxation of the perfect crystal, in the DFT code (2 atoms): 16 s on 8 vCPUs (AMD EPYC).", "a search of a boundary's structures on the learned potential PET-MAD (24 atoms): 40 s on 16 vCPUs (AMD EPYC).", "r²SCAN relaxation of a fault, with single points of it and of the perfect crystal, in the DFT code (24 atoms): 543 s on 16 vCPUs (AMD EPYC).", "r²SCAN relaxation of a fault under its strain or carriers, with single points of it and of the perfect crystal, in the DFT code (24 atoms): 1,537 s on 16 vCPUs (Intel Xeon).", "PBEsol search for the perfect crystal's volume, in the DFT code (2 atoms): 5 s on 8 vCPUs (AMD EPYC).", "PBEsol single points on r²SCAN's structures, in the DFT code (24 atoms): 247 s on 16 vCPUs (Intel Xeon).", "RPBE search for the perfect crystal's volume, in the DFT code (2 atoms): 7 s on 8 vCPUs (AMD EPYC).", "RPBE single points on r²SCAN's structures, in the DFT code (24 atoms): 282 s on 16 vCPUs (Intel Xeon).", "LDA search for the perfect crystal's volume, in the DFT code (2 atoms): 6 s on 8 vCPUs (AMD EPYC).", "LDA single points on r²SCAN's structures, in the DFT code (24 atoms): 238 s on 16 vCPUs (Intel Xeon)."]}